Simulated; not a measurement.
{"formula": "Na2Cu4S3", "space_group": "C2/m", "property": "point defect", "of": {"defect": "Cl on S's site", "site": ["S", "4i", 0.3355, 0, 0.8859]}, "method": {"name": "DD-RSH-CAM supercell at one k-point, with the atoms held where r²SCAN left them after a search in PBEsol, and corrected for its size", "program": "VASP 6.6.1, with our DFT code for the band gap and the permittivities, our DFT code for the step to the valence-band top, and pydefect 0.10.1 for the correction", "known_error": "Seventeen donors' levels were 0.19 eV from measured ones on average, but the six deeper than 0.1 eV were 0.4 off and the worst 1.7. Any check of this hybrid's levels against measurement, here or in the notes, used r²SCAN's step from the supercell's highest filled level to the valence-band top. None was repeated with the hybrid's own step, which is used here. That step is calculated in our DFT code, and is taken to be the same in VASP."}, "notes": ["Charges from +1 to −1 were calculated, in a supercell of 54 atoms whose images lie 9.8 Å apart. There, at one mean-value k-point, away from Γ, VASP relaxed 13 defect structures with PBEsol, and then, with r²SCAN, the best at each charge that the defect held. A relaxation stops, often at its first step in the second functional, once it is predicted to gain under 4 meV more in the first or 8 meV in the second, and that gain is counted. One that runs out of steps may have up to 50 meV left. The size correction (after Kumagai and Oba) uses a static permittivity of 10.3 to 16.0 by axis, from our DFT code's perturbation theory with r²SCAN. That functional gives this crystal a direct gap of only 0.13 eV, so the permittivity is a rough one, from a coarse k-mesh that avoids the points of high symmetry. Of three sites it is on the one that is lowest at a charge of +1, by 0.09 and 0.55 eV in PBEsol. Its other charges were started only there, and on another site its levels may differ.", "Only the nearest neighbours are listed, so longer bonds may be left out.", "The remaining notes are on the crystal's structure and ground state.", "r²SCAN puts Cu's and Ag's filled d levels too high, so such a compound's gap is typically 0.6 to 1.1 eV too narrow, and can close."], "caution": "Some of these results are doubtful; see the notes after them.", "structure": {"cell": {"a": 15.959, "b": 3.798, "c": 10.198, "beta": 107.92}, "sites": [["Na", "4i", 0.1688, 0, 0.3423], ["Na", "4i", 0.3122, 0, 0.1573], ["Cu", "4i", 0.0896, 0, 0.0079], ["Cu", "4i", 0.0863, 0, 0.5869], ["Cu", "4i", 0.475, 0, 0.8676], ["Cu", "4i", 0.4843, 0, 0.6178], ["S", "4i", 0.0282, 0, 0.7722], ["S", "4i", 0.3355, 0, 0.8859], ["S", "4i", 0.3509, 0, 0.4554]], "relaxed_in": "r²SCAN", "starting_structure": "a measured one from the Crystallography Open Database"}, "values": {"host_band_gap_eV": 1.17, "stable_charges": [1, 0, -1], "transition_levels": [{"charges": "+1/0", "above_valence_band_eV": null, "below_conduction_band_eV": null}, {"charges": "0/-1", "above_valence_band_eV": null, "below_conduction_band_eV": null}]}, "ground_state": {"method": "r²SCAN", "program": "our DFT code", "energy_above_hull_meV_per_atom": 19, "magnetic_order": "none"}, "notes_on_the_results": {"notes": ["Those differ slightly, which adds to the error of any difference between the runs, and can by itself fail a check.", "VASP then ran DD-RSH-CAM on three of the defect's structures and on the perfect cell, with the atoms held. Those are the states that were stable in r²SCAN or might become so, and the hybrid hasn't tested any other charge. The valence-band top is the perfect cell's highest level, moved by DD-RSH-CAM's own step from its k-point to the true top, and the gap of 1.2 eV is DD-RSH-CAM's by our DFT code. The step from the perfect cell's highest filled level to the valence-band top is 0.19 eV, by two DD-RSH-CAM runs in our DFT code on r²SCAN's structures: the perfect supercell at its one k-point, and the crystal's own cell on a k-mesh. Having only one k-point shifts that level, usually downwards through the exact exchange, and counting the step from it cancels that error. DD-RSH-CAM's share of exact exchange falls from 100% at short range to 11% at long range, which is the inverse of the crystal's electronic permittivity, and is half way between at 0.4 Å. In our tests DD-RSH-CAM gives Cu₂O its measured gap, but makes those of CuCl, CuBr and CuI 0.5 to 0.8 eV too wide.", "A carrier that is widely spread in r²SCAN isn't shown to be localised in the hybrid. In so small a cell its exchange with itself and the size correction then make its level too deep, so that isn't settled.", "As the Fermi level rises through the gap, the defect's charge goes from +1 to 0, then −1. (+1/0) isn't settled, and came out 0.83 eV above the valence-band top and 0.34 eV below the conduction-band bottom. (0/−1) isn't settled, and came out 0.86 eV above the valence-band top and 0.32 eV below the conduction-band bottom.", "Counting from the valence-band top, the study from r²SCAN's energies, in HSE06's gap of 0.8 eV, has (+1/−1) unsettled at 0.50 eV.", "At a charge of +1, it has 3 Cu at 2.57 to 2.77 Å and 5 Na at 2.87 to 3.00 Å, where S had 3 Cu at 2.29 to 2.33 Å and 5 Na at 2.90 to 2.99 Å. At a charge of 0, with one unpaired electron and 50% of the atoms' spin on four Cu, one S and one Cl, it has 5 Na at 2.73 to 3.02 Å and 3 Cu at 2.83 to 2.96 Å, where S had 3 Cu at 2.29 to 2.33 Å and 5 Na at 2.90 to 2.99 Å, and lies 0.5 Å off the site. At a charge of −1, it has 5 Na at 2.66 to 3.06 Å and 3 Cu at 2.86 to 3.16 Å, where S had 3 Cu at 2.29 to 2.33 Å and 5 Na at 2.90 to 2.99 Å, and lies 0.7 Å off the site.", "Not every starting structure settled in the search for a distortion that traps an electron at a charge of +1, so a lower state at a charge of 0 may have been missed."]}, "run_times": {"this_property": ["Our DFT code, r²SCAN DFPT permittivity and Born charges with their ground state (18 atoms, 120 k-points, further k-points of its own for the field's response): 3.0 min on 16 vCPUs (AMD EPYC).", "Our DFT code, RPA@r²SCAN dielectric matrix at one q-point with its ground state (18 atoms, 3 k-points, 1,227 empty bands, 150 eV screening cutoff): 23 s on 16 vCPUs (AMD EPYC).", "Our DFT code, DD-RSH-CAM single point (18 atoms, 60 k-points): 3.9 min on 16 vCPUs (AMD EPYC).", "Our DFT code, r²SCAN single point (18 atoms, 36 k-points): 15 s on 4 vCPUs (AMD EPYC).", "Our DFT code, HSE06 single point, 2 runs (18 atoms, 60 k-points): 3.0 to 3.8 min each on 16 vCPUs (AMD EPYC).", "Our DFT code, HSE06 single point with band energies (18 atoms, 60 k-points, bands at 5 k-points): 6.9 min on 16 vCPUs (AMD EPYC).", "Our DFT code, r²SCAN single point with band energies (18 atoms, 60 k-points, bands at 4 k-points): 18 s on 4 vCPUs (AMD EPYC).", "Our DFT code, r²SCAN DFPT permittivity and Born charges with their ground state (18 atoms, 36 k-points): 5.8 min on 16 vCPUs (AMD EPYC).", "Our DFT code, r²SCAN DFPT Γ-point phonons with their ground state (18 atoms, 36 k-points): 30 min on 16 vCPUs (AMD EPYC).", "pydefect, finite-size charge corrections, 14 runs: 2 to 3 s each on 4 vCPUs (AMD EPYC), summing to 35 s.", "Our DFT code, DD-RSH-CAM single point of the perfect supercell for the step to the valence-band top (54 atoms, 1 k-point): 16 s on 16 vCPUs (Intel Xeon).", "Our DFT code, DD-RSH-CAM single point with band edges for the step to the valence-band top (18 atoms, 84 k-points): 44 s on 16 vCPUs (Intel Xeon).", "Its runs, timed or not, include those on the perfect crystal, and the semilocal search for the defect's structures."]}}